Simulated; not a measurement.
{"formula": "InRh5S8", "space_group": "F-43m", "property": "optical response and colour of a metal", "method": {"name": "r²SCAN", "program": "dft", "known_error": "In our tests on 21 metals, its reflectance near 633 nm missed the measured one by 4 percentage points in the median, but by 19 to 28 in copper, TiN and AuAl₂, and in an earlier test by 38 in VN."}, "notes": ["The spectrum is that of independent particles, without local fields or spin–orbit coupling. The free electrons' damping isn't calculated, but taken as 0.1 eV. The transitions between bands are smeared by 0.1 eV, and their lifetimes, which would smooth peaks and dips, are left out.", "A reflectance is a flat surface's at normal incidence, and the colour is that of its mirror reflection in daylight. They and ε are means over polarisations. The film is free-standing and has that mean ε, and the sunlight is AM1.5G. The sphere is far smaller than the wavelength, and a value for a range is a mean over photon energy.", "These are the figures of the magnetic order that is given, and can change much with that order. The plasma energy and colour can be far off if the moments are false. Its magnetic order, with its orbitals, has less symmetry than the structure, and so adds to any difference between polarisations. Domains, or warmth, would average that part out.", "The remaining notes are on the crystal's structure and ground state.", "r²SCAN can give a metal moments that are too large, or that the real one lacks, and can choose the wrong order."], "caution": "Some of these results are doubtful; see the notes after them.", "values": {"unscreened_plasma_energy_of_free_electrons_eV": null, "lowest_plasmon_eV": null, "interband_onset_eV": null, "reflectance_percent": {"450 nm": 41, "550 nm": 39, "633 nm": 46, "650 nm": 46}, "permittivity_at_633_nm": {"ε1": 8.3, "ε2": 17}, "interband_ε2": {"0.5 eV": 8.4, "0.75 eV": 8.2, "1 eV": 8.2, "1.25 eV": 13, "1.5 eV": 16, "2 eV": 16, "3 eV": 10, "5 eV": 7.3}, "colour_CIELAB": {"L*": 70, "a*": 3, "b*": 1, "C*": 3}, "sunlight_absorbed_by_an_opaque_piece_percent": 57, "daylight_through_a_10_nm_film_percent": 32, "width_of_hyperbolic_range_eV": null, "absorption_of_a_small_sphere_in_water_um2_per_um3": {"400 to 700 nm": 13, "700 to 1350 nm": 3.2}, "mean_interband_ε2_from_800_to_2500_nm": 11}, "structure": {"cell": {"a": 10.049}, "sites": [["In", "4a", 0, 0, 0], ["Rh", "4c", 0.25, 0.25, 0.25], ["Rh", "16e", 0.6226, 0.6226, 0.6226], ["S", "16e", 0.3865, 0.3865, 0.3865], ["S", "16e", 0.8586, 0.8586, 0.8586]], "relaxed_in": "r²SCAN", "starting_structure": "a calculated one from the Alexandria database"}, "ground_state": {"method": "r²SCAN", "program": "dft", "energy_above_hull_meV_per_atom": 57, "magnetic_order": "ferromagnetic"}, "notes_on_the_results": {"notes": ["In this method it is a semimetal, whose few free carriers depend on how the Fermi level is smeared. Their plasma energy comes out about 0.3 eV, which is too rough to count as a value, and the plasmon gets none either.", "Up to 8 eV, the mean ε₂ of the transitions between bands has a local peak of 17 at 1.8 eV. It is already over 1 at 0.3 eV, the lowest energy that is looked at, so no onset is given.", "At 633 nm, depending on the polarisation, the reflectance runs from 43 to 48%, a contrast of 5 points.", "The absorption of a small sphere of it in water has no strong, clear peak between 0.5 and 5 eV, but rises to 50 μm² per μm³ by 5 eV. The sphere's plasmon needs ε₁ near −3.5 and a small ε₂.", "From 6.03 eV to 6.47 eV, ε₁ is negative for one polarisation and positive for another, and that is the widest of several such stretches. But to count as hyperbolic it has to be larger in size than ε₂ in both, and no such range is 0.05 eV wide. Within that stretch it comes nearest at 6.36 eV, where ε is −0.33 + 5.5i at 45° from c and 0.23 + 5.9i at 45° from a.", "The order of its spins splits polarisations that the structure makes alike, so its contrast between polarisations and any hyperbolic range may owe something to that order, and aren't given as values.", "The remaining notes are on the crystal's structure and ground state.", "A distortion to a lower symmetry strains the crystal by up to 1.9% and shifts atoms by up to 0.08 Å, which is averaged out in the structure that is given.", "The ground state's bands, in r²SCAN, touch or overlap only slightly, and that functional can close a real gap.", "The ground state leaves out spin–orbit coupling, which is strong on Rh, and can change or remove the moments, and with them the order and any gap."]}, "run_times": {"this_property": ["r²SCAN single point with independent-particle optics (14 atoms, 432 k-points, 174 bands, k·p interpolation between the k-points, spin-polarised): 4.2 min on 16 vCPUs (AMD EPYC)."]}}